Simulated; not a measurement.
{"formula": "Y2ScMg", "space_group": "Cmmm", "property": "Bader charges", "method": {"name": "r²SCAN, with Bader's analysis of the density", "program": "our DFT code", "known_error": "In our tests on over 100 crystals, our DFT code's and VASP's mean charges of an element differed by 0.01 e in the median, and by about 0.3 e at most, in perchlorates, where our DFT code's match a calculation with all the electrons."}, "notes": ["A Bader charge is not an oxidation state: in a salt it's usually smaller, and in an alloy it also counts how the atoms share the space.", "Our own script averages the atoms' charges, and gives any maximum of the density on a bond between two like atoms of a non-metal or metalloid to those atoms."], "caution": "Some of these results are doubtful; see the notes after them.", "values": {"mean_charges_e": null}, "structure": {"cell": {"a": 7.479, "b": 8.109, "c": 3.768}, "sites": [["Y", "4e", 0.25, 0.25, 0], ["Sc", "2c", 0.5, 0, 0.5], ["Mg", "2d", 0, 0, 0.5]], "relaxed_in": "r²SCAN", "starting_structure": "a calculated one from the Alexandria database"}, "ground_state": {"method": "r²SCAN", "program": "our DFT code", "energy_above_hull_meV_per_atom": 84, "magnetic_order": "antiferromagnetic"}, "notes_on_the_results": {"notes": ["A run for this analysis departs from the ground state's: a moment differs by 0.26 μB. So one of the two isn't converged, or they are in different states. For that reason its figures, which follow, don't count as the crystal's values.", "Bader charges, in e, as each element's mean: Y +0.77, Sc −0.90 and Mg −0.65.", "The atoms' regions have mean volumes, in Å³, of: Y 25.2, Sc 35.2 and Mg 28.7.", "The remaining notes are on the crystal's structure and ground state.", "Only some starts reach its moments, and DFT often gives such a metal moments that the real one lacks, so this one's may not be real.", "In its magnetic order, a distortion strains the crystal by up to 0.2%, which is averaged out in the structure that is given."]}, "run_times": {"this_property": ["Our DFT code, r²SCAN single point with Bader charges, 2 runs (8 atoms, 936 k-points, spin-polarised): 90 s to 3.7 min each on 16 vCPUs."]}}